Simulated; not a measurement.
{"formula": "Ba2ZrVS6", "space_group": "Fm-3m", "property": "magnetocrystalline anisotropy and orbital moments", "method": {"name": "r²SCAN with spin–orbit coupling, in the projected form, by second variation, summed by tetrahedra", "program": "dft", "known_error": "On 20 ferromagnetic metals in our tests, given their measured structures and orders, it had the measured easy direction for 16 and the anisotropy constant within a factor of two for 10, but another order can reverse its sign. r²SCAN has no unique form for spins that can tilt. On 60 random magnets with small cells, in the DFT code but with smearing, older PAW data and coarser k-meshes, the spin–orbit part in its multicollinear form, which we trust less, differed from the projected form's by a median of 21%, and had the other sign for 6. In the projected form, second variation came within 10% of self-consistent runs for 56 of the 58 of those that had both."}, "notes": ["The anisotropy is for 0 K, and includes the dipolar energy. We haven't tested the orbital moments against measurements.", "The remaining notes are on the crystal's structure and ground state.", "Without a U, r²SCAN can turn an insulating sulfide or selenide with moments into a metal, as r²SCAN did GaV₄S₈ in our tests, though most such metals had no gap in HSE06 either.", "r²SCAN can give a metal moments that are too large, or that the real one lacks, and can choose the wrong order."], "caution": "The crystal's structure or ground state is in some doubt; see the notes after the results.", "values": {"anisotropy_constant_MJ_per_m3": -0.048, "anisotropy_energy_meV_per_magnetic_atom": -0.07, "easy_plane_at_right_angles_to": "[1 −1 −1]", "direction_is_clear_of_the_k_point_error": true, "spin_magnetisation_T": 0.05, "orbital_moments_μB": {"spins along [1 −1 −1]": {"Zr": -0.002, "V": -0.018}, "spins along [110]": {"Zr": -0.002, "V": -0.029}}}, "structure": {"cell": {"a": 9.768}, "sites": [["Ba", "8c", 0.25, 0.25, 0.25], ["Zr", "4a", 0, 0, 0], ["V", "4b", 0.5, 0.5, 0.5], ["S", "24e", 0.2573, 0, 0]], "relaxed_in": "r²SCAN", "starting_structure": "a calculated one from the Alexandria database"}, "ground_state": {"method": "r²SCAN", "program": "dft", "energy_above_hull_meV_per_atom": 93, "magnetic_order": "ferromagnetic"}, "notes_on_the_results": {"notes": ["Spin–orbit coupling is added to the collinear state by second variation. In r²SCAN the spin moments within atomic spheres are V 1.09, S −0.04 μB.", "The spins lie in the plane at right angles to [1 −1 −1]. Along [1 −1 −1] they cost 0.070 meV per magnetic atom more, so K = −0.048 MJ/m³, to within about 0.005 from the k-points and how they are summed. The order has less symmetry than the crystal, and these directions are for one of its domains.", "In meV per magnetic atom, the energy along [110] less that along [1 −1 −1] is made of −0.065 from spin–orbit coupling in second variation with smearing, −0.006 from removing the smearing and +0.000 from the dipolar fields between the atoms (without a sample's shape). Half the change in each element's spin–orbit energy is Ba +0.008, Zr +0.001, V −0.044, S −0.028. That splits what two elements cause together equally between them, and would add up to the first part if second order were exact.", "Orbital moments are means over a site's atoms, projected on orthogonalised (Löwdin) atomic orbitals, in second variation, and positive where parallel to the atom's spin.", "The anisotropy field 2|K|/M would be 2.29 T, but no field, magnetic hardness or energy product is given as a value where μ₀M is under 0.2 T.", "The dipolar part is summed over the spin density of the run without spin–orbit coupling. It leaves out each atom's field on itself, taking an atom to be all the points that lie nearest to it. With touching spheres as the atoms, it would be +0.001 meV per magnetic atom, in place of +0.000.", "In its projected form, r²SCAN sees the spin density only along the direction that is being tested, so a tilt of the spins away from that direction has no exchange field.", "The finest k-mesh has 1,728 points. The directions' energies are summed on it by tetrahedra, which have no smearing but converge more slowly with the k-mesh. The density, the spin and orbital moments and the elements' shares have a Gaussian smearing of 0.1 eV. The PAW data and the cutoff, of 429 eV, are the defaults of the DFT code.", "The remaining notes are on the crystal's structure and ground state.", "A distortion to a lower symmetry shifts atoms by up to 0.01 Å, which is averaged out in the structure that is given."]}, "run_times": {"this_property": ["r²SCAN single point (10 atoms, 6×6×6 k-mesh, spin-polarised): 46 s on 4 vCPUs (Intel Xeon).", "NumPy and SciPy, dipolar sum over the spin density: 10 s on 4 vCPUs (Intel Xeon).", "r²SCAN single point with force-theorem magnetic anisotropy, continued from the converged state (10 atoms, 6×6×6 k-mesh, 12×12×12 k-mesh for the non-self-consistent bands, spin-polarised): 3.9 min on 4 vCPUs (Intel Xeon).", "Together these used 19 vCPU-minutes."]}}